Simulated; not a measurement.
{"formula": "Sr2GaSi", "space_group": "Amm2", "property": "orbital make-up of the electronic states", "method": {"name": "r²SCAN, with Löwdin's projections of the states", "program": "our DFT code", "known_error": "In our tests on 61 crystals, our DFT code and VASP agreed within 0.05 eV on a centre and 1 point on a share nine times in ten, but another choice of orbitals often changes a share by 10 to 60% of itself, and typically moves a centre by 0.1 eV, or by 0.3 for an early metal's d and 0.7 for a metal's p."}, "notes": ["Our DFT code projects the states on free atoms' orbitals, made orthogonal by Löwdin's method, and our own script averages over energy, so counts and shares are approximate.", "A shell's centre is the mean energy of the middle 80% of its filled states, over all its element's atoms, and its marks are the means around their 10% and 90% points. Its count includes its share of the bonds, so a formally empty shell has one too.", "Energies are from the Fermi level, and states are counted down to −17 eV. A shell may have gaps between its marks, so its centre is a mean and needn't be a level. Weight in a distant band can pull a mark far out, and the centre too.", "Densities of states are of both spins, and are converged to about 5%, except beside narrow peaks and in dips. Those at the Fermi level are averaged over about 0.1 eV, so beside a steep edge they take in its tail.", "The rest of the states lies in shells that aren't named, such as most elements' outer s, or in no orbital, as between the atoms. Most metals' empty p shells aren't projected on, so their neighbours' counts and shares take in part of that weight.", "The empty d shell of Sr is projected on for the shares, and not for the counts.", "The d shell of Sr is wide enough to take in part of the neighbours' states, so its weight at the Fermi level can be too high."], "values": {"filled_shells": {"Ga 4s": {"electrons_per_atom": 1.4, "centre_eV": -5.93, "lower_mark_eV": -8.5, "upper_mark_eV": -2.7}, "Ga 4p": {"electrons_per_atom": 2.8, "centre_eV": -1.66, "lower_mark_eV": -5.7, "upper_mark_eV": -0.3}, "Si 3p": {"electrons_per_atom": 3.6, "centre_eV": -1.73, "lower_mark_eV": -4.6, "upper_mark_eV": -0.6}}, "states_at_the_fermi_level_per_eV_per_atom": 0.37, "mean_states_per_eV_per_atom_in_ranges_from_the_fermi_level": {"−1.5 to 0 eV": 0.66, "−0.3 to 0 eV": 0.48, "0 to 0.3 eV": 0.31, "0 to 1.5 eV": 0.47}, "shares_at_the_fermi_level_percent": {"Sr 4d": 47, "Ga 4p": 35, "Si 3p": 13, "Ga 4s": 1, "the rest": 4}, "states_at_the_fermi_level_per_eV_per_atom_of_its_element": {"Sr 4d": 0.35, "Ga 4s": 0.01, "Ga 4p": 0.52, "Si 3p": 0.2}}, "structure": {"cell": {"a": 4.228, "b": 4.719, "c": 11.798}, "sites": [["Sr", "2a", 0, 0, 0], ["Sr", "2b", 0.5, 0, 0.2801], ["Ga", "2a", 0, 0, 0.7005], ["Si", "2b", 0.5, 0, 0.5756]], "relaxed_in": "r²SCAN", "starting_structure": "a calculated one from the Materials Project"}, "ground_state": {"method": "r²SCAN", "program": "our DFT code", "energy_above_hull_meV_per_atom": 3, "magnetic_order": "none"}, "notes_on_the_results": {"notes": ["Within 1.5 eV of the Fermi level the density of states, per eV and atom and averaged over about 0.1 eV, is highest (0.96) at −0.80 eV. It stays above half of that from −2.08 to −0.53 eV, which reaches beyond those 1.5 eV. Within 1.5 eV of the Fermi level it is lowest (0.27) at +0.30 eV."]}, "run_times": {"this_property": ["Our DFT code, r²SCAN single point with density of states, 2 runs (4 atoms, 576 k-points, 3,600-point k-mesh for the density of states): 18 to 23 s each on 16 vCPUs (AMD EPYC).", "Of these, the runs added for the analysis of the shells (methods run: r²SCAN) used 4.8 vCPU-minutes.", "Of these, the runs added for the analysis of the Fermi level (methods run: r²SCAN) used 6.1 vCPU-minutes.", "A calculation may also rest on runs that weren't added for it."]}}